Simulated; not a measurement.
{"formula": "ScFe4Zn8", "space_group": "I4/mmm", "property": "orbital make-up of the electronic states", "method": {"name": "r²SCAN, with Löwdin's projections of the states", "program": "our DFT code", "known_error": "In our tests on 61 crystals, our DFT code and VASP agreed within 0.05 eV on a centre and 1 point on a share nine times in ten, but another choice of orbitals often changes a share by 10 to 60% of itself, and typically moves a centre by 0.1 eV, or by 0.3 for an early metal's d and 0.7 for a metal's p."}, "notes": ["Our DFT code projects the states on free atoms' orbitals, made orthogonal by Löwdin's method, and our own script averages over energy, so counts and shares are approximate.", "A shell's centre is the mean energy of the middle 80% of its filled states, over all its element's atoms, and its marks are the means around their 10% and 90% points. Its count includes its share of the bonds, so a formally empty shell has one too.", "In our tests against measurement (in arXiv:1505.05245 and arXiv:2007.11150), r²SCAN put the d states of Zn and Cd 1.6 to 3.2 eV too high.", "Energies are from the Fermi level, and states are counted down to −12 eV, or −17 for Sc 3d and Zn 3d. A shell may have gaps between its marks, so its centre is a mean and needn't be a level. Weight in a distant band can pull a mark far out, and the centre too.", "Densities of states are of both spins, and are converged to about 5%, except beside narrow peaks and in dips. Those at the Fermi level are averaged over about 0.1 eV, so beside a steep edge they take in its tail.", "The rest of the states lies in shells that aren't named, such as most elements' outer s, or in no orbital, as between the atoms. Most metals' empty p shells aren't projected on, so their neighbours' counts and shares take in part of that weight.", "The d shell of Sc is wide enough to take in part of the neighbours' states, so its weight in the filled states and at the Fermi level can be too high.", "The remaining notes are on the crystal's structure and ground state.", "r²SCAN puts the magnetic metals Cr, Fe and Co too low in energy beside many of their compounds, so one that has been made can seem unstable, most of all where that element is among its competing phases.", "r²SCAN can give a metal moments that are too large, or that the real one lacks, and can choose the wrong order."], "values": {"filled_shells": {"Sc 3d": {"electrons_per_atom": 2.1, "centre_eV": -1.83, "lower_mark_eV": -5.6, "upper_mark_eV": -0.2}, "Fe 3d": {"electrons_per_atom": 6.9, "centre_eV": -2.54, "lower_mark_eV": -4.4, "upper_mark_eV": -0.7}, "Zn 3d": {"electrons_per_atom": 10.0, "centre_eV": -7.45, "lower_mark_eV": -7.9, "upper_mark_eV": -7.0}}, "states_at_the_fermi_level_per_eV_per_atom": 0.59, "mean_states_per_eV_per_atom_in_ranges_from_the_fermi_level": {"−1.5 to 0 eV": 0.62, "−0.3 to 0 eV": 0.57, "0 to 0.3 eV": 0.58, "0 to 1.5 eV": 0.56}, "shares_at_the_fermi_level_percent": {"Fe 3d": 50, "Sc 3d": 14, "Zn 3d": 2, "the rest": 34}, "states_at_the_fermi_level_per_eV_per_atom_of_its_element": {"Sc 3d": 1.07, "Fe 3d": 0.96, "Zn 3d": 0.016}}, "structure": {"cell": {"a": 8.591, "c": 5.013}, "sites": [["Sc", "2a", 0, 0, 0], ["Fe", "8f", 0.25, 0.25, 0.25], ["Zn", "8i", 0.3368, 0, 0], ["Zn", "8j", 0.2783, 0.5, 0]], "relaxed_in": "r²SCAN", "starting_structure": "a calculated one from the Alexandria database"}, "ground_state": {"method": "r²SCAN", "program": "our DFT code", "energy_above_hull_meV_per_atom": 94, "magnetic_order": "antiferromagnetic"}, "notes_on_the_results": {"notes": ["Within 1.5 eV of the Fermi level the density of states, per eV and atom and averaged over about 0.1 eV, is highest (0.76) at −0.75 eV. Within 1.5 eV of the Fermi level it is lowest (0.46) at the upper end of that range."]}, "run_times": {"this_property": ["Our DFT code, r²SCAN single point with density of states (13 atoms, 8×8×8 k-mesh, 15×15×15 k-mesh for the density of states, spin-polarised): 3.2 min on 16 vCPUs (Intel Xeon)."]}}